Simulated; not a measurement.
{"formula": "Sr3In2Sn4", "space_group": "C2/m", "property": "orbital make-up of the electronic states", "method": {"name": "r²SCAN, with Löwdin's projections of the states", "program": "our DFT code", "known_error": "In our tests on 61 crystals, our DFT code and VASP agreed within 0.05 eV on a centre and 1 point on a share nine times in ten, but another choice of orbitals often changes a share by 10 to 60% of itself, and typically moves a centre by 0.1 eV, or by 0.3 for an early metal's d and 0.7 for a metal's p."}, "notes": ["Our DFT code projects the states on free atoms' orbitals, made orthogonal by Löwdin's method, and our own script averages over energy, so counts and shares are approximate.", "A shell's centre is the mean energy of the middle 80% of its filled states, over all its element's atoms, and its marks are the means around their 10% and 90% points. Its count includes its share of the bonds, so a formally empty shell has one too.", "Energies are from the Fermi level, and states are counted down to −17 eV. A shell may have gaps between its marks, so its centre is a mean and needn't be a level. Weight in a distant band can pull a mark far out, and the centre too.", "Densities of states are of both spins, and are converged to about 5%, except beside narrow peaks and in dips. Those at the Fermi level are averaged over about 0.1 eV, so beside a steep edge they take in its tail.", "The rest of the states lies in shells that aren't named, such as most elements' outer s, or in no orbital, as between the atoms. Most metals' empty p shells aren't projected on, so their neighbours' counts and shares take in part of that weight.", "The empty d shell of Sr is projected on for the shares, and not for the counts.", "The d shell of Sr is wide enough to take in part of the neighbours' states, so its weight at the Fermi level can be too high.", "These states are calculated without spin–orbit coupling, which would split In 5p and Sn 5p."], "structure": {"cell": {"a": 13.38, "b": 4.631, "c": 9.9, "beta": 111.02}, "sites": [["Sr", "2a", 0, 0, 0], ["Sr", "4i", 0.384, 0, 0.3133], ["In", "4i", 0.2979, 0, 0.6552], ["Sn", "4i", 0.0885, 0, 0.3884], ["Sn", "4i", 0.2989, 0, 0.955]], "relaxed_in": "r²SCAN", "starting_structure": "a calculated one from the Alexandria database"}, "values": {"filled_shells": {"In 5s": {"electrons_per_atom": 1.2, "centre_eV": -5.96, "lower_mark_eV": -9.1, "upper_mark_eV": -2.4}, "In 5p": {"electrons_per_atom": 2.1, "centre_eV": -3.46, "lower_mark_eV": -8.1, "upper_mark_eV": -1.0}, "Sn 5s": {"electrons_per_atom": 1.5, "centre_eV": -7.4, "lower_mark_eV": -9.3, "upper_mark_eV": -3.4}, "Sn 5p": {"electrons_per_atom": 3.3, "centre_eV": -2.35, "lower_mark_eV": -5.6, "upper_mark_eV": -0.7}}, "states_at_the_fermi_level_per_eV_per_atom": 0.14, "mean_states_per_eV_per_atom_in_ranges_from_the_fermi_level": {"−1.5 to 0 eV": 0.43, "−0.3 to 0 eV": 0.15, "0 to 0.3 eV": 0.2, "0 to 1.5 eV": 0.47}, "shares_at_the_fermi_level_percent": {"Sn 5p": 41, "Sr 4d": 24, "In 5p": 11, "In 5s": 9, "Sn 5s": 7, "the rest": 9}, "states_at_the_fermi_level_per_eV_per_atom_of_its_element": {"Sr 4d": 0.099, "In 5s": 0.059, "In 5p": 0.067, "Sn 5s": 0.021, "Sn 5p": 0.13}}, "ground_state": {"method": "r²SCAN", "program": "our DFT code", "energy_above_hull_meV_per_atom": 37, "magnetic_order": "none"}, "notes_on_the_results": {"notes": ["Within 1.5 eV of the Fermi level the density of states, per eV and atom and averaged over about 0.1 eV, is highest (0.67) at +1.00 eV. Within 1.5 eV of the Fermi level it is lowest (0.11) at −0.05 eV."]}, "run_times": {"this_property": ["Our DFT code, r²SCAN single point with density of states, 2 runs (9 atoms, 256 k-points, 1,575-point k-mesh for the density of states): 62 to 73 s each on 16 vCPUs (AMD EPYC).", "Of these, the runs added for the analysis of the shells (methods run: r²SCAN) used 19 vCPU-minutes.", "Of these, the runs added for the analysis of the Fermi level (methods run: r²SCAN) used 17 vCPU-minutes.", "A calculation may also rest on runs that weren't added for it."]}}